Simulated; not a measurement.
{"formula": "BaTiS3", "space_group": "P2_1/m", "property": "band gap", "method": {"name": "HSE06, without phonons or spin–orbit coupling, but for the values that name the coupling", "program": "dft", "known_error": "In our tests on 150 semiconductors to which it gave 1 to 4 eV, HSE06 missed the measured gap by 0.3 eV on average, and was up to about 1 eV too narrow in ionic ones."}, "notes": ["HSE06's band edges were sought on its k-mesh, at points where the ground state's bands lie at or near their edges, and where its own levels pointed to a narrower gap. So a place that symmetry doesn't fix is usually taken from those bands, and is only rough.", "Coordinates of k are in the reciprocal axes of the conventional cell."], "caution": "The crystal's structure or ground state is in some doubt; see the notes after the results.", "values": {"band_gap_eV": 1.82, "gap_type": "indirect", "valence_top_at": "near k = (0.35, 0, −0.5)", "conduction_bottom_at": "zone-boundary point k = (0, 0, 0.5)", "least_direct_gap_eV": 1.89, "least_direct_gap_at": "near k = (0.35, 0, −0.5)", "band_gap_with_spin_orbit_eV": 1.82}, "measured": ["Measured on BaTiS3 (hexagonal room-temperature phase, P63cm): band gap 0.3 eV (300 K, scanning tunnelling spectroscopy).", "Measured on BaTiS3 (hexagonal, P63cm): band gap 0.3 eV (approximate value).", "Measured on BaTiS3 (quasi-1D hexagonal, P63cm): band gap 0.35 eV (polarised infrared transmission)."], "structure": {"cell": {"a": 6.195, "b": 6.494, "c": 6.13, "beta": 100.67}, "sites": [["Ba", "2e", 0.1512, 0.25, 0.3205], ["Ti", "2e", 0.5795, 0.25, 0.9421], ["S", "2e", 0.8876, 0.25, 0.8094], ["S", "4f", 0.3661, 0.5117, 0.7479]], "relaxed_in": "r²SCAN+rVV10", "starting_structure": "a calculated one from the Alexandria database"}, "ground_state": {"method": "r²SCAN+rVV10", "program": "dft", "energy_above_hull_meV_per_atom": 37, "band_gap_eV": 1.18, "magnetic_order": "none"}, "notes_on_the_results": {"notes": ["Spin–orbit coupling doesn't change the gap in r²SCAN on this structure, and so is taken not to change HSE06's.", "The remaining notes are on the crystal's structure and ground state.", "The crystal lies 37 meV per atom above another structure of this formula, one from Alexandria in space group Cc.", "Another structure of this formula, one from the Materials Project in space group P6_3/mmc, lies 26 meV per atom below the crystal."]}, "run_times": {"this_property": ["HSE06 single point with band energies (10 atoms, 72 k-points, bands at 4 k-points): 17 s on 16 vCPUs (AMD EPYC).", "r²SCAN single point, 2 runs (10 atoms): 8 s (36 k-points) and 16 s (150 k-points) on 4 vCPUs (AMD EPYC).", "r²SCAN single point with band energies (10 atoms, 36 k-points, bands at 97 k-points): 6 s on 16 vCPUs (AMD EPYC).", "r²SCAN single point with band energies, 2 runs (10 atoms, 36 k-points): 9 s (bands at 10 k-points) and 11 s (bands at 32 k-points) on 4 vCPUs (AMD EPYC).", "r²SCAN+SOC single point with band energies (10 atoms, 36 k-points, with a search for the band edges over many further k-points): 11 s on 16 vCPUs (AMD EPYC).", "Together these used 12 vCPU-minutes.", "Of these, the runs added for a study of the band edges with spin–orbit coupling (methods run: r²SCAN, r²SCAN+SOC) used 7.5 vCPU-minutes.", "A calculation may also rest on runs that weren't added for it."]}}